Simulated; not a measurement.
{"formula": "YZr3Ir2", "space_group": "Pmc2_1", "property": "surface energy and work function", "of": {"face": "(0 1 0)", "termination": "Y, with ZrIr at 0.83 Å beneath it as cut"}, "method": {"name": "r²SCAN on a slab", "program": "dft", "known_error": "In our r²SCAN tests, work functions were 0.2 eV too low on average and up to 0.7 (37 faces of 16 crystals), and five elements' mean surface energies within 21% of measurement; compounds' are untested."}, "notes": ["The surface stress is rough: in our test on one face of a metal, it went from 0.8 to 1.9 N/m with the mesh and the thickness.", "The cut breaks 19.2 Y–Zr (3.23 to 3.50 Å), 12.8 Y–Ir (3.43 Å), 6.4 Y–Y (3.62 Å) and 6.4 Zr–Ir (2.94 Å) bonds per nm², for the two new faces together.", "The slab is bare and stoichiometric. A learned potential (PET-OMat) chose its cut and starting positions, from which r²SCAN relaxed it. A reconstruction may have been missed, and no other thickness was tried.", "The values leave out spin–orbit coupling."], "values": {"surface_energy_J_per_m2": 1.41, "work_function_eV": 2.99, "tensile_surface_stress_averaged_over_directions_N_per_m": 1.7, "outer_atoms_move_out_from_slab_middle_A": {"Y": 0.02}}, "structure": {"cell": {"a": 4.561, "b": 8.225, "c": 6.841}, "sites": [["Y", "2a", 0, 0.0722, 0], ["Zr", "2a", 0, 0.3373, 0.363], ["Zr", "2b", 0.5, 0.1741, 0.6559], ["Zr", "2b", 0.5, 0.4238, 0.019], ["Ir", "2a", 0, 0.3421, 0.753], ["Ir", "2b", 0.5, 0.172, 0.2661]], "relaxed_in": "r²SCAN", "starting_structure": "a calculated one from the Alexandria database", "slab": {"atoms": 24, "thickness_A": 16.4, "surface_cell": {"a": 4.56, "b": 6.84, "gamma": 90.0}}}, "ground_state": {"method": "r²SCAN", "program": "dft", "energy_above_hull_meV_per_atom": 19, "magnetic_order": "none"}, "run_times": {"this_property": ["The learned potential PET-OMat, first guess at the structure, which DFT may not use (12 atoms): 8 s on 4 vCPUs (Intel Xeon).", "The learned potential PET-OMat, screening and relaxations of candidate slabs, 3 runs (at most 112 atoms): from 86 s (1 face) to 3.4 min (13 faces) on 16 vCPUs, summing to 6.4 min.", "r²SCAN relaxation in a fixed cell (24 atoms, 48 k-points, cell with vacuum, 6 steps): 1.7 min on 16 vCPUs (Intel Xeon).", "r²SCAN single point, 2 runs: 2.2 min (12 atoms, 768 k-points) and 2.5 min (24 atoms, 96 k-points, cell with vacuum) on 4 vCPUs.", "r²SCAN relaxation in a fixed cell, 4 runs (cell with vacuum): from 1.9 min (48 atoms, 20 k-points, 7 steps) to 5.8 min (48 atoms, 16 k-points, 6 steps) on 16 vCPUs, summing to 12 min.", "r²SCAN single point, 8 runs: from 24 s (12 atoms, 840 k-points) to 1.7 min (48 atoms, 36 k-points, cell with vacuum) on 16 vCPUs, summing to 8.5 min.", "Together these used 8.0 vCPU-hours.", "These runs were for 5 cuts of its faces together."]}}